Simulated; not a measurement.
{"formula": "C20H8CoN6S8", "space_group": "P-1", "property": "refractive index and optical absorption", "method": {"name": "r²SCAN+rVV10 by independent particles, moved to HSE06's gap, without excitons, local fields, phonons or spin–orbit coupling", "program": "dft", "known_error": "We have no test on magnets, and in our tests on 54 other crystals with direct gaps over 1.2 eV, it missed the refractive index measured below the gap by 3% on average."}, "notes": ["In a magnet one shift for all transitions is crude, and those within an ion's own shell, which colour many such crystals, are missing.", "HSE06 can open a false gap in a magnetic chalcogenide, pnictide or intermetallic compound of V, Cr, Fe, Co or Ni that is really a metal, or make a real gap far too wide: in one of our tests three times the measured one.", "The onsets share the error of HSE06's gap. In our tests on 44 magnetic insulators of 3d metals, HSE06 missed the measured gap, mostly an edge of absorption, by 0.7 eV on average, and was usually too wide.", "Coordinates of k are in the reciprocal axes of the conventional cell.", "The remaining notes are on the crystal's structure and ground state.", "Without a U, the gap in r²SCAN+rVV10 of a compound with moments on an open d shell can be several times too narrow.", "r²SCAN+rVV10 can choose the wrong magnetic order, or give one to a crystal that really has none."], "caution": "Some of these results are doubtful; see the notes after them.", "structure": {"cell": {"a": 6.892, "b": 7.116, "c": 12.791, "alpha": 78.6, "beta": 79.3, "gamma": 71.86}, "sites": [["Co", "1a", 0, 0, 0], ["C", "2i", 0.0655, 0.3338, 0.648], ["C", "2i", 0.115, 0.8404, 0.6695], ["C", "2i", 0.1223, 0.8773, 0.773], ["C", "2i", 0.1431, 0.3465, 0.739], ["C", "2i", 0.2036, 0.2798, 0.5585], ["C", "2i", 0.3095, 0.8422, 0.8089], ["C", "2i", 0.3573, 0.3029, 0.7391], ["C", "2i", 0.4165, 0.2365, 0.5589], ["C", "2i", 0.4992, 0.759, 0.7483], ["C", "2i", 0.4962, 0.2457, 0.6485], ["N", "2i", 0.116, 0.8072, 0.5842], ["N", "2i", 0.1881, 0.4143, 0.9198], ["N", "2i", 0.3415, 0.3163, 0.2967], ["H", "2i", 0.0988, 0.6285, 0.3528], ["H", "2i", 0.1461, 0.2701, 0.4872], ["H", "2i", 0.3391, 0.7909, 0.3515], ["H", "2i", 0.4786, 0.8044, 0.5124], ["S", "2i", 0.0034, 0.4126, 0.8596], ["S", "2i", 0.1033, 0.0374, 0.1437], ["S", "2i", 0.3196, 0.8885, 0.9345], ["S", "2i", 0.4163, 0.3268, 0.8596]], "relaxed_in": "r²SCAN+rVV10", "starting_structure": "a measured one from the Crystallography Open Database"}, "values": {"refractive_index_at_long_wavelengths": 2.32, "electronic_permittivity": 5.43, "refractive_index_at_589_nm": 2.38, "refractive_index_at_589_nm_by_polarisation": {"at 34° from b": 1.66, "at 21° from a": 2.53, "at 25° from c": 2.94}, "birefringence_at_long_wavelengths": 0.376, "birefringence_at_589_nm": 1.283, "abbe_number": null, "onset_of_direct_absorption_at_1_per_μm_eV": 1.24, "onset_above_band_gap_eV": 0.05, "onset_of_direct_absorption_at_10_per_μm_eV": 1.29, "direct_absorption_at_589_nm_per_μm": 2.1, "efficiency_of_an_ideal_solar_cell_0.5_μm_thick_by_direct_absorption_percent": 24.8}, "ground_state": {"method": "r²SCAN+rVV10", "program": "dft", "energy_above_hull_meV_per_atom": 363, "magnetic_order": "ferromagnetic", "kind_of_order_is_decided_in_this_method": false}, "notes_on_the_results": {"notes": ["Every transition is moved up by 0.45 eV, which makes the least direct gap 1.24 eV, as in HSE06. The band gap in HSE06 is 1.19 eV, and without a phonon or the flip of a spin nothing is absorbed between the two.", "The transition across r²SCAN+rVV10's least direct gap, at a point near k = (0.18, 0.49, 0.6), is weak: its Kane energy 2|p|²/m is 0.24 eV, as a mean over polarisations. The first transition at that point whose mean Kane energy is 1 eV or more lies 2.18 eV higher. But absorption is strong just above that gap, so the transition across the least direct gap doesn't describe the edge.", "Some polarisation reaches 1 per μm at 1.24 eV, but from 1.73 to 2.01 eV none does, and only at 2.25 eV do they all. The first polarisation lies at 31° from b and the last at 38° from c, 57° apart. In between, the strongest absorption falls back to 0.00 per μm, at 1.86 eV.", "Up to 8 eV, the mean ε₂, smoothed by 0.1 eV, has 6 peaks, of which the lowest in energy and the most prominent are 4.7 at 1.4 eV, 5.4 at 3.5 eV, 3.5 at 4.6 eV and 3.8 at 5.4 eV.", "Light of 589 nm lies above the direct gap, so the index there is the real part of a complex one, which we haven't tested and which can change fast with the wavelength. The mean index rises by 0.1454 from 656 to 486 nm, for an Abbe number of 9.5, which doesn't count, since the crystal absorbs at or near those wavelengths.", "The mean indices, the absorption, its onsets and the efficiency are from n and k averaged over the three principal polarisations, whose permittivities are the eigenvalues of the complex tensor. The electronic permittivity is the mean of those eigenvalues in the static limit, and so needn't be the mean index squared. At 589 nm the three polarisations have indices of 1.67, 2.53 and 2.94, and coefficients 4πk/λ of 1.7, 3.9 and 0.75 per μm. The onsets that are given for single polarisations are for linear ones, which needn't be these. Where the polarisations differ much, a real film or powder can be far from their mean, depending on its grains' size and orientation.", "Sunlight (AM1.5G) offers 40.5 mA/cm² above the band gap of 1.19 eV, of which a film 500 nm thick on a mirror, with no reflection at its front, absorbs 30.3. With only the radiative loss of a perfect absorber with that gap, a film's efficiency would be 24.8%.", "At photon energies where a polarisation has a negative ε₁ and an ε₂ under 0.05, it reflects light and hardly absorbs it, so its k counts as zero in the absorption, the onsets and the efficiency. Part of the solar current comes from photon energies at which a polarisation has a negative ε₁, and a flat face would reflect over 90% of its light. Leaving those k out would lower the efficiency from 24.8 to 22.0%.", "The remaining notes are on the crystal's structure and ground state.", "The magnetic order is undecided, since the lowest states are too close to rank with confidence."]}, "run_times": {"this_property": ["HSE06 single point with band energies, 2 runs (43 atoms, 18 k-points, bands at 7 k-points, spin-polarised): 46 to 47 s each on 32 vCPUs (AMD EPYC).", "PBEsol+U single point, 2 runs (43 atoms, 6 k-points, spin-polarised): 8 to 26 s each on 4 vCPUs.", "PBEsol+U search for the lowest filling of the orbitals (43 atoms, 6 k-points, spin-polarised, light settings): 35 s on 4 vCPUs (AMD EPYC).", "r²SCAN+rVV10 single point with independent-particle optics (43 atoms, 96 k-points, 24-point k-mesh for the optics, 222 bands, k·p interpolation between the k-points, spin-polarised): 4.7 min on 16 vCPUs (Intel Xeon).", "r²SCAN+rVV10 single point with independent-particle optics (43 atoms, 96 k-points, 1 k-point for the optics, 60 empty bands, spin-polarised): 3.0 min on 16 vCPUs (AMD EPYC).", "Together these used 3.0 vCPU-hours."]}}